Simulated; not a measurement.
{"formula": "NH4B3O5", "space_group": "C2/c", "property": "Bader charges", "method": {"name": "r²SCAN, with Bader's analysis of the density", "program": "our DFT code", "known_error": "In our tests on over 100 crystals, our DFT code's and VASP's mean charges of an element differed by 0.01 e in the median, and by about 0.3 e at most, in perchlorates, where our DFT code's match a calculation with all the electrons."}, "notes": ["A Bader charge is not an oxidation state: in a salt it's usually smaller, and in an alloy it also counts how the atoms share the space.", "Our own script averages the atoms' charges, and gives any maximum of the density on a bond between two like atoms of a non-metal or metalloid to those atoms.", "The remaining notes are on the crystal's structure and ground state.", "The gap in r²SCAN is typically 20 to 30% too narrow, by our tests."], "structure": {"cell": {"a": 9.799, "b": 8.806, "c": 9.233, "beta": 103.15}, "sites": [["N", "8f", 0.0842, 0.153, 0.4495], ["H", "8f", 0.0057, 0.1847, 0.5017], ["H", "8f", 0.0607, 0.0632, 0.3785], ["H", "8f", 0.1082, 0.246, 0.3913], ["H", "8f", 0.1744, 0.123, 0.5261], ["B", "8f", 0.0727, 0.4603, 0.9326], ["B", "8f", 0.1777, 0.2463, 0.8192], ["B", "8f", 0.2028, 0.4976, 0.2317], ["O", "8f", 0.0818, 0.492, 0.0956], ["O", "8f", 0.0897, 0.3005, 0.9052], ["O", "8f", 0.1548, 0.4443, 0.3614], ["O", "8f", 0.1847, 0.0926, 0.8024], ["O", "8f", 0.25, 0.1552, 0.2483]], "relaxed_in": "r²SCAN", "starting_structure": "a calculated one from the Materials Project"}, "values": {"mean_charges_e": {"N": -1.2, "H": 0.51, "B": 2.44, "O": -1.63}, "mean_basin_volumes_Å3": {"N": 14.7, "H": 2.5, "B": 1.3, "O": 13.7}}, "ground_state": {"method": "r²SCAN", "program": "our DFT code", "energy_above_hull_meV_per_atom": 0, "magnetic_order": "none"}, "run_times": {"this_property": ["Our DFT code, r²SCAN single point with Bader charges (52 atoms, 128 k-points): 28 s on 16 vCPUs (AMD EPYC)."]}}